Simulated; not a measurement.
{"formula": "ZrCl4", "space_group": "P2/c", "property": "relaxed structure and ground state", "method": {"name": "LAK", "program": "VASP 6.6.1", "in_general": "The crystal is relaxed with density functional theory in VASP, a plane-wave PAW code, using LAK, a meta-GGA functional, with spin. DFT starts from a learned potential's guess (PET-MAD or PET-OMat) where that lies near the starting structure, and from the starting structure too where the guess goes far. A few collinear magnetic orders are tried wherever a moment survives, and the relaxation keeps the starting symmetry unless such an order lowers it. All this is at 0 K, for perfectly ordered crystals, without zero-point energy, spin–orbit coupling, a Hubbard U or long-range dispersion forces. VASP gives the energies, forces and stresses, and our own optimiser moves the atoms and the cell, with the stress corrected for the finite cutoff.", "caveats": ["A structure of 1931 has it as cubic. This is the accepted monoclinic one, with chains of octahedra."]}, "values": {"volume_Å3_per_atom": 27.75, "density_g_per_cm3": 2.79, "formation_energy_eV_per_atom": -2.198, "band_gap_eV": 4.05, "least_direct_gap_eV": 4.07, "magnetic_order": "none"}, "structure": {"cell": {"a": 6.331, "b": 7.39, "c": 6.291, "beta": 109.47}, "sites": [["Zr", "2e", 0, 0.1703, 0.25], ["Cl", "4g", 0.2308, 0.1095, 1], ["Cl", "4g", 0.2592, 0.3704, 0.4851]], "relaxed_in": "LAK", "starting_structure": "a measured one from the Crystallography Open Database", "before_relaxation": {"space_group": "P2/c", "cell": {"a": 6.361, "b": 7.407, "c": 6.256, "beta": 109.3}, "sites": [["Zr", "2e", 0, 0.1641, 0.25], ["Cl", "4g", 0.2263, 0.1076, 0.9978], ["Cl", "4g", 0.2552, 0.3629, 0.4795]]}}, "measured": ["Measured at an unlisted temperature: a = 6.361 Å, b = 7.407 Å, c = 6.256 Å and β = 109.30° (Krebs, Zeitschrift für anorganische und allgemeine Chemie 378, 263, 1970; COD 1537550). The relaxed volume is 0.2% smaller. In the measured cell, the relaxed fractional coordinates put every atom within 0.07 Å of its measured place."], "notes_on_the_results": {"notes": ["Relaxed ZrCl₄: space group P2/c, 10 atoms in the primitive cell, 27.75 Å³ per atom, 2.79 g/cm³", "Neighbours: Zr has 6 Cl (2 at 2.33, 2 at 2.52 and 2 at 2.71 Å) [ZrCl₆ octahedron, uneven bonds, angles 79 to 101°]. Cl1 has 2 Zr at 2.52 and 2.71 Å (101° apart). Cl2 has 1 Zr at 2.33 Å.", "The strongest bonds, judged by their lengths, form chains, and the shortest contact between those is Cl–Cl at 3.55 Å.", "Formation energy: −2.198 eV per atom, from hcp Zr (space group P6_3/mmc) and Cl₂ molecules.", "Magnetism: no moments survive from a start with parallel spins.", "Band gap (LAK): 4.05 eV, indirect, from Γ to a point near k = (0.36, 0.01, −0.46). The least direct gap is 4.07 eV, at a point near k = (0.37, 0, −0.44). Here k is in the reciprocal axes of the conventional cell."]}, "run_times": {"this_calculation": ["VASP, LAK single point (10 atoms, 16 k-points, spin-polarised, light settings): 1.9 min on 4 vCPUs (AMD EPYC).", "The learned potential PET-OMat, finite-difference Hessian to precondition DFT's relaxation, 2 runs (10 atoms): 12 s each on 4 vCPUs (AMD EPYC).", "VASP, LAK relaxation (10 atoms, 16 k-points, 6 steps): 8.1 min on 4 vCPUs (AMD EPYC).", "VASP, LAK relaxation (10 atoms, 72 k-points, 3 steps): 3.5 min on 16 vCPUs (AMD EPYC).", "VASP, LAK single point with band energies (10 atoms, 45 k-points, bands at 156 k-points): 6.1 min on 16 vCPUs (AMD EPYC).", "Together these used 3.3 vCPU-hours."]}}